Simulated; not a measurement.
{"material": "Hf on AlGaN₂(10-10)", "family": "contacts to nitride semiconductors", "design": {"semiconductor": "AlGaN2", "face": "(10-10)", "contact": "Hf"}, "name": "Hf on AlGaN₂(10-10)", "semiconductor": "AlGaN2", "semiconductor_face": "(10-10)", "contact": "Hf", "contact_structure": "hcp", "contact_space_group": "P6_3/mmc", "spin": "none, so any magnetic order is left out", "terminating_element": null, "segregated_element": null, "method": "Periodic cells of alternating semiconductor and contact, each with two interfaces and its own orientation of the contact, which takes the strain. The learned potential PET-MAD chose each cell's endings and arrangement. Our DFT code then relaxed all but the semiconductor's middle in r²SCAN (PAW, 480 eV). A barrier joins r²SCAN's Fermi level to the bulk's HSE06 band edges through the electrostatic potential in that middle, with spin–orbit coupling in the valence edge. It is the named face's, and the interface energy is the mean of that face's and the opposite one's. The interface energy is against the bulk semiconductor and the strained contact, whose strain energy is the learned potential's, at the chemical potentials given, which are in the middle of any range that is left free, and against the pure element for any added atoms. That with no reservoir has each cell at the potentials that favour it least, of those that the two crystals allow with the difference between the two mixed elements held as given. A relaxation has settled once its forces are under 0.12 eV/Å and the next step promises under 0.03 eV, or once they are under 0.35 eV/Å and two steps have gained under 0.03 eV.", "check_against_measurements": {"summary": "This method failed its comparison with measurements on such contacts. Against published electron barriers of 13 contacts on GaN and AlN, it was 1.16 eV off (root mean square), though studies of n-type and p-type layers differ by more than that among themselves. Within one study, the difference between two contacts was 1.00 eV off, which is worse than the 0.42 eV of predicting none. AlGaN₂, BN, most compounds and interface energies are unchecked. That comparison came before the search was made to favour stoichiometric faces, and a rerun of most of its cases was still worse than predicting none. The calculated gaps of GaN and AlN are 3.15 and 5.61 eV, against a measured 3.43 (Liu et al., MRS Proceedings) and 6.02 (Physical Review B 82, 075208, 2010). So these values are this method's, and aren't known to be a real contact's.", "properties": {}}, "notes": ["this face is nonpolar, but the ordered crystal's two sides differ, so the barrier is one side's, and is rough, as the potential's slope in the semiconductor's middle is followed in a straight line to the face", "every interface is clean and at 0 K; the search lets the outer 3 to 4 Å of each crystal mix, which for a reactive metal can take up most or all of the contact, as that may be only 11 Å thick", "the search is short and can miss the lowest arrangement, and the barriers have no image lowering or band bending", "the k-mesh is shifted to leave out the zone's centre, so states at a band's very edge aren't sampled; a negative barrier means that the Fermi level lies in the band, and its size is rough", "VASP supplied the band edges' small steps from the k-mesh to the true extrema, and the spin–orbit shift", "the two mixed elements' chemical potentials differ as the energies of formation of AlN and GaN do, or as nearly as the contact allows", "in choosing the cells, any more or less N than a stoichiometric face has was priced at whichever end of the semiconductor's range of chemical potentials favours it least", "AlGaN₂ is an ordered crystal, which stands for the alloy with equal parts"], "caution": "Some of these results are doubtful; see the notes after them.", "electron_barrier_eV": 2.09, "hole_barrier_eV": 2.09, "hse06_band_gap_eV": 4.18, "interface_energy_J_per_m2": -1.71, "interface_energy_with_no_reservoir_J_per_m2": -1.22, "values_are": "means over the cells", "cells_without_a_result": 0, "barrier_standard_error_eV": 0.27, "barrier_standard_error_is": "from the 0.27 eV by which such a contact's cells usually scatter", "chemical_potentials_against_the_elements_eV": {"Al": -2.6, "Ga": -0.65, "N": -0.65, "Hf": 0.0}, "cells": [{"contact_face": "(10-10)", "contact_strains_percent": [1.1, -1.7], "area_angstrom2": 32.1, "formula": "Al18Ga20Hf18N41", "electron_barrier_eV": 2.09, "hole_barrier_eV": 2.09, "interface_energy_J_per_m2": -1.71, "rough_electron_barrier_at_the_opposite_face_eV": 1.68, "k_mesh": [6, 6, 1], "largest_force_eV_per_angstrom": 0.072, "relaxation_settled": true, "thickest_mixed_layer_angstrom": 1.2, "contact_atoms": 18, "contact_atoms_over_3.6_angstrom_from_the_semiconductors": 8, "structure_from_the_learned_potential": {"lattice_angstrom": [[3.145, 5.098, 0.0], [-3.145, 5.098, 0.0], [-2.902, -0.169, 39.194]], "species": ["Hf", "Hf", "Hf", "Hf", "N", "Hf", "Hf", "N", "Ga", "Ga", "N", "N", "N", "N", "Al", "Al", "Ga", "N", "N", "Ga", "N", "Al", "N", "Al", "N", "N", "Ga", "Ga", "Al", "N", "Al", "N", "Ga", "N", "Ga", "N", "Al", "N", "Al", "N", "Ga", "N", "Ga", "N", "Al", "N", "Al", "N", "Ga", "N", "Ga", "N", "Al", "N", "Al", "N", "Ga", "N", "Ga", "N", "Al", "N", "Al", "N", "Ga", "N", "Ga", "N", "Al", "Al", "N", "N", "N", "N", "Ga", "Ga", "Al", "Al", "N", "N", "N", "N", "Ga", "Ga", "Hf", "Hf", "N", "Hf", "Hf", "Hf", "Hf", "Hf", "Hf", "Hf", "Hf", "Hf", "Hf"], "cartesian_positions_angstrom": [[-0.251, 5.628, -17.336], [-0.225, 0.535, -17.293], [1.256, 8.069, -16.419], [1.342, 2.977, -16.158], [-0.302, 9.449, -15.61], [1.612, 5.749, -14.421], [-1.639, 5.131, -14.36], [-1.561, 2.921, -14.179], [0.213, 2.678, -13.231], [-0.191, 7.704, -13.212], [-0.025, 5.674, -13.125], [0.027, 0.639, -13.059], [-0.018, 8.304, -11.39], [0.012, 3.216, -11.39], [0.003, 5.105, -11.314], [-0.002, 10.2, -11.292], [1.574, 7.635, -10.476], [1.569, 5.677, -10.425], [-1.57, 5.672, -10.42], [-1.579, 7.634, -10.428], [-1.573, 3.202, -8.659], [-1.57, 5.096, -8.603], [1.572, 3.211, -8.635], [1.571, 5.105, -8.602], [0.001, 0.579, -7.715], [-0.001, 5.677, -7.712], [0.003, 7.642, -7.72], [-0.004, 2.543, -7.719], [0.0, 5.105, -5.892], [-0.001, 3.21, -5.912], [0.001, 0.007, -5.892], [0.001, 8.308, -5.913], [-1.573, 2.55, -4.994], [1.573, 5.681, -4.994], [1.573, 2.55, -4.994], [-1.573, 5.681, -4.994], [1.573, 5.109, -3.178], [1.573, 3.217, -3.178], [-1.573, 5.109, -3.178], [-1.573, 3.217, -3.178], [0.0, 2.55, -2.27], [0.0, 0.584, -2.27], [0.0, 7.647, -2.27], [0.0, 5.681, -2.27], [0.0, 0.012, -0.454], [0.0, 8.314, -0.454], [0.0, 5.109, -0.454], [0.0, 3.217, -0.454], [1.573, 2.55, 0.454], [-1.573, 5.681, 0.454], [-1.573, 2.55, 0.454], [1.573, 5.681, 0.454], [-1.573, 5.109, 2.27], [-1.573, 3.217, 2.27], [1.573, 5.109, 2.27], [1.573, 3.217, 2.27], [0.0, 7.647, 3.178], [0.0, 5.681, 3.178], [0.0, 2.55, 3.178], [0.0, 0.584, 3.178], [0.0, 5.109, 4.994], [0.0, 3.217, 4.994], [0.0, 0.012, 4.994], [0.0, 8.314, 4.994], [-1.573, 2.554, 5.904], [1.573, 5.687, 5.897], [1.573, 2.554, 5.904], [-1.574, 5.687, 5.897], [-1.573, 5.112, 7.692], [1.574, 5.112, 7.692], [1.573, 3.218, 7.741], [-1.572, 3.218, 7.741], [0.0, 5.693, 8.586], [-0.0, 0.589, 8.597], [0.0, 2.549, 8.642], [0.001, 7.655, 8.649], [0.001, 5.124, 10.36], [0.001, 10.225, 10.383], [0.001, 3.236, 10.485], [0.001, 8.34, 10.496], [-1.568, 5.722, 11.244], [1.568, 5.721, 11.247], [1.572, 2.646, 11.481], [-1.571, 2.646, 11.481], [-1.408, 5.436, 13.287], [1.404, 5.438, 13.289], [-0.001, 0.294, 14.255], [-0.0, 8.088, 14.425], [-0.001, 2.752, 14.428], [-0.003, 5.405, 16.175], [-0.005, 0.313, 16.361], [-1.582, 2.866, 17.224], [1.568, 2.863, 17.209], [1.545, 5.387, 19.06], [-1.545, 5.422, 19.07], [0.036, 7.968, 20.065], [-0.046, 2.825, 20.009]]}, "structure_relaxed_in_r2scan": {"lattice_angstrom": [[3.145, 5.098, 0.0], [-3.145, 5.098, 0.0], [-2.969, -0.118, 39.013]], "species": ["Hf", "Hf", "Hf", "Hf", "N", "Hf", "Hf", "N", "Ga", "Ga", "N", "N", "N", "N", "Al", "Al", "Ga", "N", "N", "Ga", "N", "Al", "N", "Al", "N", "N", "Ga", "Ga", "Al", "N", "Al", "N", "Ga", "N", "Ga", "N", "Al", "N", "Al", "N", "Ga", "N", "Ga", "N", "Al", "N", "Al", "N", "Ga", "N", "Ga", "N", "Al", "N", "Al", "N", "Ga", "N", "Ga", "N", "Al", "N", "Al", "N", "Ga", "N", "Ga", "N", "Al", "Al", "N", "N", "N", "N", "Ga", "Ga", "Al", "Al", "N", "N", "N", "N", "Ga", "Ga", "Hf", "Hf", "N", "Hf", "Hf", "Hf", "Hf", "Hf", "Hf", "Hf", "Hf", "Hf", "Hf"], "cartesian_positions_angstrom": [[-0.167, 5.618, -17.289], [-0.136, 0.51, -17.265], [1.389, 8.035, -16.349], [1.399, 2.941, -16.172], [-0.245, 9.423, -15.588], [1.611, 5.683, -14.415], [-1.644, 5.136, -14.369], [-1.585, 2.927, -14.129], [0.211, 2.687, -13.256], [-0.194, 7.672, -13.221], [-0.028, 5.667, -13.096], [0.028, 0.665, -13.061], [-0.025, 8.321, -11.384], [0.011, 3.224, -11.377], [-0.003, 5.109, -11.313], [-0.008, 10.219, -11.308], [1.57, 7.648, -10.495], [1.565, 5.693, -10.415], [-1.576, 5.686, -10.409], [-1.582, 7.648, -10.438], [-1.577, 3.208, -8.654], [-1.575, 5.104, -8.61], [1.57, 3.218, -8.626], [1.568, 5.114, -8.61], [-0.002, 0.586, -7.708], [-0.004, 5.684, -7.706], [0.0, 7.646, -7.725], [-0.007, 2.549, -7.726], [-0.001, 5.107, -5.897], [-0.002, 3.212, -5.906], [-0.0, 0.009, -5.897], [0.001, 8.309, -5.906], [-1.573, 2.55, -4.994], [1.573, 5.681, -4.994], [1.573, 2.55, -4.994], [-1.573, 5.681, -4.994], [1.573, 5.109, -3.178], [1.573, 3.217, -3.178], [-1.573, 5.109, -3.178], [-1.573, 3.217, -3.178], [0.0, 2.55, -2.27], [0.0, 0.584, -2.27], [0.0, 7.647, -2.27], [0.0, 5.681, -2.27], [0.0, 0.012, -0.454], [0.0, 8.314, -0.454], [0.0, 5.109, -0.454], [0.0, 3.217, -0.454], [1.573, 2.55, 0.454], [-1.573, 5.681, 0.454], [-1.573, 2.55, 0.454], [1.573, 5.681, 0.454], [-1.573, 5.109, 2.27], [-1.573, 3.217, 2.27], [1.573, 5.109, 2.27], [1.573, 3.217, 2.27], [0.0, 7.647, 3.178], [0.0, 5.681, 3.178], [0.0, 2.55, 3.178], [0.0, 0.584, 3.178], [0.0, 5.109, 4.994], [0.0, 3.217, 4.994], [0.0, 0.012, 4.994], [0.0, 8.314, 4.994], [-1.573, 2.554, 5.915], [1.573, 5.688, 5.888], [1.573, 2.554, 5.915], [-1.573, 5.688, 5.888], [-1.574, 5.114, 7.697], [1.574, 5.114, 7.697], [1.574, 3.219, 7.736], [-1.574, 3.219, 7.736], [0.0, 5.7, 8.576], [0.0, 0.596, 8.585], [0.0, 2.552, 8.66], [0.0, 7.662, 8.673], [0.0, 5.116, 10.36], [0.0, 10.245, 10.392], [0.0, 3.226, 10.48], [0.0, 8.359, 10.496], [-1.557, 5.735, 11.228], [1.558, 5.735, 11.228], [1.58, 2.673, 11.533], [-1.579, 2.673, 11.533], [-1.385, 5.444, 13.252], [1.387, 5.443, 13.252], [0.002, 0.208, 14.133], [0.003, 8.043, 14.386], [0.0, 2.803, 14.359], [0.004, 5.388, 16.12], [0.001, 0.305, 16.252], [-1.58, 2.851, 17.111], [1.584, 2.846, 17.105], [1.548, 5.403, 18.951], [-1.544, 5.43, 18.961], [0.019, 7.963, 19.898], [-0.021, 2.817, 19.848]]}}], "notes_on_the_results": {"notes": ["in cell 1 the two interfaces together hold much more N than the semiconductor's formula gives, as the search could add and remove atoms; a real contact with less N to draw on could have another barrier", "a negative interface energy may mean that the two crystals gain by reacting, or may come from where a free chemical potential was put in its range. The barrier is that of the arrangements found, and another search could give a different one", "the search could add or remove atoms at the chemical potentials given, as if from a reservoir, and the interface energy includes what that gained; had the two crystals been their only source, with pure elements left over or the alloy's proportions shifted, the same cells would give −1.22 J/m², or less if those elements reacted in turn"]}, "run_times": ["structure search with the learned potential PET-MAD (97 atoms): 563 s on 16 vCPUs (AMD EPYC).", "r²SCAN relaxation in our DFT code (97 atoms): 298 s on 16 vCPUs (Intel Xeon).", "r²SCAN single point in our DFT code (97 atoms): 492 s on 16 vCPUs (AMD EPYC)."]}